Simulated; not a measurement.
{"formula": "CaSb2O6", "space_group": "P-31m", "property": "effective masses", "method": {"name": "r²SCAN without spin–orbit coupling or phonons, as the bare bands' conductivity masses, averaged over each edge's carriers at 300 K", "program": "The DFT code and BoltzTraP2 26.3.1"}, "notes": ["A carrier's mass is the harmonic mean over directions.", "The distance to the next band is the least at one k-point, among the states within 0.1 eV of the edge.", "Coordinates of k are in the reciprocal axes of the conventional cell.", "The remaining notes are on the crystal's structure and ground state.", "The gap in r²SCAN is typically 20 to 30% too narrow, by our tests."], "caution": "Some of these results are doubtful; see the notes after them.", "values": {"electron_mass_mₑ": 0.42, "electron_masses_by_direction_mₑ": {"in the ab plane": 0.38, "along c": 0.56}, "electron_density_of_states_mass_mₑ": 0.42, "effective_density_of_conduction_states_at_300_K_per_cm3": 6.9e+18, "conduction_bottom_at": "Γ", "distance_to_the_next_conduction_band_eV": 2.92, "hole_mass_mₑ": 4.7, "hole_masses_by_direction_mₑ": {"in the ab plane": 8.6, "along c": 2.5}, "hole_density_of_states_mass_mₑ": 7.6, "effective_density_of_valence_states_at_300_K_per_cm3": 5.3e+20, "valence_top_at": "near k = (0.34, 0.32, 0.25)", "distance_to_the_next_valence_band_eV": 0.13}, "structure": {"cell": {"a": 5.257, "c": 5.031}, "sites": [["Ca", "1a", 0, 0, 0], ["Sb", "2d", "1/3", "2/3", 0.5], ["O", "6k", 0.3682, 0, 0.2832]], "relaxed_in": "r²SCAN", "starting_structure": "a measured one from the Crystallography Open Database"}, "ground_state": {"method": "r²SCAN", "program": "dft", "energy_above_hull_meV_per_atom": 0, "magnetic_order": "none"}, "notes_on_the_results": {"on_the_method": {"known_error": "We have no test on bands as narrow as its holes', whose masses depend strongly on the functional, and whose real carriers often hop as small polarons, while in our tests the electrons' masses of 12 semiconductors were 8% off HSE06's."}}, "run_times": {"this_property": ["r²SCAN single point with band energies, 2 runs (9 atoms, 96 k-points): 3 s (bands at 1 k-point) and 4 s (bands at 65 k-points) on 4 vCPUs (AMD EPYC).", "r²SCAN single point with band energies, 4 runs (9 atoms, 96 k-points): from 4 s (bands at 280 k-points) to 7 s (bands at 320 k-points) on 16 vCPUs (AMD EPYC), summing to 22 s.", "BoltzTraP2, band interpolation and Boltzmann transport (9 atoms, 4 bands, 530 irreducible k-points): 7 s on 4 vCPUs (AMD EPYC).", "Together these used 6.8 vCPU-minutes."]}}